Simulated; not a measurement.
{"formula": "In2SnGeTe4", "space_group": "P2/m", "property": "relaxed structure and formation energy", "method": {"name": "r²SCAN+rVV10", "program": "dft"}, "notes": ["A learned potential took the relaxation's first steps, and DFT finished it. No distortion of lower symmetry was looked for, except any that an order of spins or orbitals brings, so the crystal may be unstable against one.", "The values with spin–orbit coupling rest on a further run, with no atom moved. All the others leave it out.", "The hull is built from a list of measured and predicted phases of these elements, in the same method. Most of those were relaxed by a learned potential and then loosely by DFT, which in a few left the potential's cell as it was.", "The states at the Fermi level are averaged over about 0.1 eV.", "A label such as In1 counts that element's sites, in the structure's order.", "The formation energy is relative to fcc In, grey Sn, diamond Ge and trigonal Te.", "Our list of phases has no other structure of this formula, so none was compared."], "values": {"formation_energy_eV_per_atom": -0.253, "energy_above_hull_meV_per_atom": 80, "cohesive_energy_eV_per_atom": 3.11, "band_gap_eV": 0.0, "states_at_fermi_level_per_eV_per_atom": 0.42, "unenhanced_sommerfeld_coefficient_mJ_per_K2_per_mol_of_atoms": 0.98, "density_g_per_cm3": 6.6, "volume_Å3_per_atom": 29.3, "magnetic_order": "none", "formation_energy_with_spin_orbit_eV_per_atom": -0.246, "band_gap_with_spin_orbit_eV": 0.0, "states_at_fermi_level_with_spin_orbit_per_eV_per_atom": 0.41, "dimensions_of_bonding": 3, "is_polar": false, "nearest_neighbours_Å": {"Ge–Te": 3.01, "In–Te": 3.06, "Sn–Te": 3.11}, "neighbours": {"In1": "6 Te (4 at 3.14 and 2 at 3.15 Å) [InTe₆ octahedron]", "In2": "6 Te at 3.06 Å [InTe₆ octahedron]", "Sn": "6 Te at 3.11 Å [SnTe₆ octahedron]", "Ge": "6 Te (2 at 3.01 and 4 at 3.03 Å) [GeTe₆ octahedron]", "Te1": "1 Ge at 3.01 Å, 3 In (2 at 3.06 and 1 at 3.15 Å) and 2 Sn at 3.11 Å", "Te2": "2 Ge at 3.03 Å, 3 In (1 at 3.06 and 2 at 3.14 Å) and 1 Sn at 3.11 Å"}, "lowest_mixture_of_other_formulas": [{"formula": "In2Te3", "space_group": "Cc", "share_of_atoms": 0.625, "formation_energy_eV_per_atom": -0.42, "structure_is_from": "our own calculations"}, {"formula": "SnTe", "space_group": "Fm-3m", "share_of_atoms": 0.25, "formation_energy_eV_per_atom": -0.283, "structure_is_from": "the Materials Project"}, {"formula": "Ge", "share_of_atoms": 0.125}], "energy_above_that_mixture_meV_per_atom": 80}, "structure": {"cell": {"a": 7.539, "b": 4.355, "c": 7.565, "beta": 109.29}, "sites": [["In", "1a", 0, 0, 0], ["In", "1f", 0, 0.5, 0.5], ["Sn", "1e", 0.5, 0.5, 0], ["Ge", "1g", 0.5, 0, 0.5], ["Te", "2m", 0.2521, 0, 0.7411], ["Te", "2n", 0.2575, 0.5, 0.2616]], "relaxed_in": "r²SCAN+rVV10", "before_relaxation": {"source": "a calculated one from the Alexandria database", "space_group": "P2/m", "cell": {"a": 7.618, "b": 4.408, "c": 7.674, "beta": 108.89}, "sites": [["In", "1a", 0, 0, 0], ["In", "1f", 0, 0.5, 0.5], ["Sn", "1e", 0.5, 0.5, 0], ["Ge", "1g", 0.5, 0, 0.5], ["Te", "2m", 0.254, 0, 0.7415], ["Te", "2n", 0.2604, 0.5, 0.2639]]}}, "notes_on_the_results": {"notes": ["Through its 6 Te, In1 shares edges with 6 In, 4 Sn and 2 Ge, and corners with 6 Ge. Through its 6 Te, In2 shares edges with 6 In, 2 Sn and 4 Ge, and corners with 6 Sn. Through its 6 Te, Sn shares edges with 6 In, 2 Sn and 4 Ge, and corners with 6 In. Through its 6 Te, Ge shares edges with 6 In, 4 Sn and 2 Ge, and corners with 6 In.", "No lower state came from starting with parallel or opposed spins."], "on_the_method": {"known_error": "On compounds with a large volume per atom in our tests, it missed measured formation enthalpies by 0.06 eV per atom and volumes by 1.7% on average. Its competing phases and elements may have used any of our builds. Put on one zero, their energies agreed within 0.13 meV per atom in nine of ten, but about one magnetic run in fifty ended in another state."}}, "run_times": {"relaxation_and_ground_state": ["The learned potential PET-MAD, first guess at the structure, which DFT may not use (8 atoms): 10 s on 4 vCPUs (Intel Xeon).", "r²SCAN+rVV10 single point, 2 runs (8 atoms): 17 s (128 k-points, light settings) and 21 s (48 k-points, spin-polarised) on 4 vCPUs.", "r²SCAN+rVV10 single point, 8 runs: from 8 s (8 atoms, 128 k-points, spin-polarised, light settings) to 37 s (16 atoms, 64 k-points, spin-polarised, light settings) on 16 vCPUs, summing to 2.0 min.", "r²SCAN+rVV10 relaxation (8 atoms, 144 k-points, 6 steps): 9 s on 16 vCPUs (AMD EPYC).", "r²SCAN+rVV10 single point with band energies (8 atoms, 210 k-points, bands at 265 k-points): 8 s on 16 vCPUs (AMD EPYC).", "r²SCAN+rVV10 single point with density of states (8 atoms, 80 k-points, 640-point k-mesh for the density of states): 14 s on 16 vCPUs (Intel Xeon).", "r²SCAN+rVV10+SOC single point with density of states (8 atoms, 80 k-points, 640-point k-mesh for the density of states): 42 s on 16 vCPUs (Intel Xeon).", "Together these used 54 vCPU-minutes."]}}